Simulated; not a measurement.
{"formula": "Sr2MnPt4Sn3", "space_group": "P-4m2", "property": "magnetic moments under pressure", "method": {"name": "r²SCAN, from cells of slightly less and more volume with the shape and atoms relaxed, at 0 K", "program": "dft", "known_error": "In our tests of r²SCAN on three strongly magnetic metals, the net moment's fall with pressure was within 12% of the measured one in two of them, but three times too small in YFe₂, and in 29 crystals whose d ln m/d ln V was 1 or more, another meta-GGA found no magnetic order in half, and typically differed by a factor of two in the rest."}, "notes": ["The values leave out spin–orbit coupling.", "The remaining notes are on the crystal's structure and ground state.", "r²SCAN can give a metal moments that are too large, or that the real one lacks, and can choose the wrong order."], "caution": "Some of these results are doubtful; see the notes after them.", "structure": {"cell": {"a": 4.617, "c": 10.61}, "sites": [["Sr", "2g", 0, 0.5, 0.254], ["Mn", "1a", 0, 0, 0], ["Pt", "1c", 0.5, 0.5, 0.5], ["Pt", "1d", 0, 0, 0.5], ["Pt", "2g", 0, 0.5, 0.8755], ["Sn", "1b", 0.5, 0.5, 0], ["Sn", "2g", 0, 0.5, 0.6268]], "relaxed_in": "r²SCAN", "starting_structure": "a calculated one from the Alexandria database"}, "values": {"log_moment_slope_with_log_volume": 0.31, "hydrostatic_bulk_modulus_GPa": 94.6}, "ground_state": {"method": "r²SCAN", "program": "dft", "energy_above_hull_meV_per_atom": 43, "magnetic_order": "antiferromagnetic"}, "notes_on_the_results": {"notes": ["With 2% less and more volume (steps of 0.02 in ln V), and the shape and atoms relaxed, in the same magnetic order, the pressure changes by +1.98 and −1.80 GPa, which is a bulk modulus of 94.6 GPa. Each 1% of volume changes a by 0.43% and c by 0.14%.", "The integral of the spin density's size, which is 0.52 μB per atom, changes by −0.65% when squeezed and by +0.60% when stretched, so d ln m/d ln V is 0.31.", "Its elastic constants didn't settle whether the structure is mechanically stable, and these results are for it with its symmetry kept."]}, "run_times": {"this_property": ["r²SCAN relaxation in a fixed cell, 7 runs (20 atoms, 243 k-points, spin-polarised): from 64 s (1 step) to 2.1 min (3 steps) on 16 vCPUs (Intel Xeon), summing to 12 min."]}}